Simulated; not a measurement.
{"formula": "C4H3Cl4O4Rb", "space_group": "P-1", "property": "infrared spectrum", "method": {"name": "r²SCAN+rVV10, from the harmonic vibrations at Γ and the Born charges, with the response to a field in r²SCAN", "program": "dft", "known_error": "In our tests of r²SCAN on 200 measured infrared and Raman lines of 41 crystals, half of the frequencies were within 1.6% and nine in ten within 7%, soft ones worst, but no intensity was compared with a measurement."}, "notes": ["By symmetry, the optical modes are 48Ag, seen in Raman spectra alone; and 45Au, seen in infrared spectra alone.", "Only a few kinds of bond are examined in naming a mode's motion, so it may also stretch others.", "The lines are at their harmonic, transverse frequencies. Stability away from Γ wasn't calculated. Intensities are areas, averaged over directions and for a mole of the formula as it's written. A relative one has the largest as 100, and is null where symmetry forbids the line. Only the main shares of the kinetic energy are given.", "The remaining notes are on the crystal's structure and ground state.", "The gap in r²SCAN+rVV10 is typically 20 to 30% too narrow, by our tests."], "caution": "Some of these results are doubtful; see the notes after them.", "structure": {"cell": {"a": 6.25, "b": 7.206, "c": 11.332, "alpha": 85.67, "beta": 74.91, "gamma": 80.8}, "sites": [["Rb", "2i", 0.2196, 0.2351, 0.4581], ["H", "2i", 0.1534, 0.067, 0.831], ["H", "2i", 0.298, 0.6796, 0.5662], ["H", "2i", 0.2875, 0.87, 0.204], ["C", "2i", 0.1897, 0.8629, 0.695], ["C", "2i", 0.1961, 0.9157, 0.8216], ["C", "2i", 0.3342, 0.7299, 0.2404], ["C", "2i", 0.3645, 0.7432, 0.3701], ["O", "2i", 0.0571, 0.9594, 0.6445], ["O", "2i", 0.2708, 0.6329, 0.4537], ["O", "2i", 0.3198, 0.7109, 0.6532], ["O", "2i", 0.4782, 0.8626, 0.3824], ["Cl", "2i", 0.025, 0.1913, 0.0757], ["Cl", "2i", 0.1203, 0.5956, 0.2351], ["Cl", "2i", 0.4532, 0.8434, 0.8602], ["Cl", "2i", 0.4037, 0.3635, 0.8564]], "relaxed_in": "r²SCAN+rVV10", "starting_structure": "a measured one from the Crystallography Open Database"}, "values": {"infrared_active_lines": 45, "strongest_line_cm-1": 2001, "its_intensity_km_per_mol": 4341, "total_intensity_km_per_mol": 10319, "highest_polar_longitudinal_frequency_cm-1": 3134, "lines": [{"frequency_cm-1": 35, "symmetry": "Ag", "relative_intensity": null, "raman_active": true, "kinetic_energy": "Cl 77%"}, {"frequency_cm-1": 45, "symmetry": "Au", "relative_intensity": 0, "raman_active": false, "kinetic_energy": "Cl 64%, Rb 19%"}, {"frequency_cm-1": 49, "symmetry": "Ag", "relative_intensity": null, "raman_active": true, "kinetic_energy": "Cl 53%, Rb 25%"}, {"frequency_cm-1": 50, "symmetry": "Ag", "relative_intensity": null, "raman_active": true, "kinetic_energy": "Cl 64%, Rb 18%"}, {"frequency_cm-1": 53, "symmetry": "Au", "relative_intensity": 0, "raman_active": false, "kinetic_energy": "Cl 82%"}, {"frequency_cm-1": 57, "symmetry": "Ag", "relative_intensity": null, "raman_active": true, "kinetic_energy": "Cl 60%, Rb 23%"}, {"frequency_cm-1": 61, "symmetry": "Ag", "relative_intensity": null, "raman_active": true, "kinetic_energy": "Rb 57%, Cl 23%"}, {"frequency_cm-1": 66, "symmetry": "Au", "relative_intensity": 0, "raman_active": false, "kinetic_energy": "Cl 58%, Rb 31%"}, {"frequency_cm-1": 70, "symmetry": "Ag", "relative_intensity": null, "raman_active": true, "kinetic_energy": "Cl 49%, O 20%, Rb 17%"}, {"frequency_cm-1": 77, "symmetry": "Ag", "relative_intensity": null, "raman_active": true, "kinetic_energy": "Cl 53%, Rb 23%, O 17%"}, {"frequency_cm-1": 78, "symmetry": "Au", "relative_intensity": 0, "raman_active": false, "kinetic_energy": "Cl 74%, Rb 15%"}, {"frequency_cm-1": 79, "symmetry": "Au", "relative_intensity": 0, "raman_active": false, "kinetic_energy": "Cl 48%, Rb 43%"}, {"frequency_cm-1": 86, "symmetry": "Au", "relative_intensity": 0, "raman_active": false, "kinetic_energy": "Cl 60%, Rb 24%"}, {"frequency_cm-1": 87, "symmetry": "Ag", "relative_intensity": null, "raman_active": true, "kinetic_energy": "Cl 40%, Rb 37%"}, {"frequency_cm-1": 96, "symmetry": "Ag", "relative_intensity": null, "raman_active": true, "kinetic_energy": "Cl 68%, O 16%"}, {"frequency_cm-1": 98, "symmetry": "Au", "relative_intensity": 0, "raman_active": false, "kinetic_energy": "Cl 42%, O 39%"}, {"frequency_cm-1": 103, "symmetry": "Ag", "relative_intensity": null, "raman_active": true, "kinetic_energy": "Cl 39%, O 33%"}, {"frequency_cm-1": 109, "symmetry": "Ag", "relative_intensity": null, "raman_active": true, "kinetic_energy": "Cl 55%, O 27%"}, {"frequency_cm-1": 110, "symmetry": "Au", "relative_intensity": 0, "raman_active": false, "kinetic_energy": "Cl 43%, O 31%"}, {"frequency_cm-1": 119, "symmetry": "Ag", "relative_intensity": null, "raman_active": true, "kinetic_energy": "Cl 80%"}, {"frequency_cm-1": 119, "symmetry": "Au", "relative_intensity": 0, "raman_active": false, "kinetic_energy": "O 33%, Cl 31%, Rb 27%"}, {"frequency_cm-1": 121, "symmetry": "Ag", "relative_intensity": null, "raman_active": true, "kinetic_energy": "Cl 39%, O 30%, Rb 20%"}, {"frequency_cm-1": 123, "symmetry": "Au", "relative_intensity": 0, "raman_active": false, "kinetic_energy": "Cl 61%, O 26%"}, {"frequency_cm-1": 126, "symmetry": "Ag", "relative_intensity": null, "raman_active": true, "kinetic_energy": "Cl 36%, O 31%, Rb 24%"}, {"frequency_cm-1": 132, "symmetry": "Au", "relative_intensity": 0, "raman_active": false, "kinetic_energy": "O 42%, Cl 40%"}, {"frequency_cm-1": 137, "symmetry": "Au", "relative_intensity": 0, "raman_active": false, "kinetic_energy": "O 33%, Cl 32%, Rb 22%"}, {"frequency_cm-1": 143, "symmetry": "Ag", "relative_intensity": null, "raman_active": true, "kinetic_energy": "O 59%, Cl 21%"}, {"frequency_cm-1": 160, "symmetry": "Ag", "relative_intensity": null, "raman_active": true, "kinetic_energy": "O 82%"}, {"frequency_cm-1": 162, "symmetry": "Au", "relative_intensity": 0, "raman_active": false, "kinetic_energy": "O 76%"}, {"frequency_cm-1": 169, "symmetry": "Ag", "relative_intensity": null, "raman_active": true, "kinetic_energy": "O 78%"}, {"frequency_cm-1": 184, "symmetry": "Au", "relative_intensity": 0, "raman_active": false, "kinetic_energy": "O 88%"}, {"frequency_cm-1": 219, "symmetry": "Au", "relative_intensity": 0, "raman_active": false, "kinetic_energy": "Cl 50%, O 42%", "motion": "bends C₂HO₂Cl₂ groups"}, {"frequency_cm-1": 220, "symmetry": "Ag", "relative_intensity": null, "raman_active": true, "kinetic_energy": "Cl 50%, O 43%"}, {"frequency_cm-1": 236, "symmetry": "Au", "relative_intensity": 0, "raman_active": false, "kinetic_energy": "O 53%, Cl 38%", "motion": "bends C₂H₂O₂Cl₂ groups"}, {"frequency_cm-1": 238, "symmetry": "Ag", "relative_intensity": null, "raman_active": true, "kinetic_energy": "O 52%, Cl 40%"}, {"frequency_cm-1": 249, "symmetry": "Au", "relative_intensity": 0, "raman_active": false, "kinetic_energy": "Cl 53%, O 34%", "motion": "bends C₂H₂O₂Cl₂ groups"}, {"frequency_cm-1": 250, "symmetry": "Ag", "relative_intensity": null, "raman_active": true, "kinetic_energy": "Cl 50%, O 38%", "motion": "bends C₂H₂O₂Cl₂ groups"}, {"frequency_cm-1": 277, "symmetry": "Ag", "relative_intensity": null, "raman_active": true, "kinetic_energy": "Cl 74%", "motion": "bends C₂HO₂Cl₂ groups"}, {"frequency_cm-1": 281, "symmetry": "Au", "relative_intensity": 0, "raman_active": false, "kinetic_energy": "Cl 72%, O 15%"}, {"frequency_cm-1": 299, "symmetry": "Au", "relative_intensity": 0, "raman_active": false, "kinetic_energy": "Cl 50%, O 36%"}, {"frequency_cm-1": 301, "symmetry": "Ag", "relative_intensity": null, "raman_active": true, "kinetic_energy": "Cl 51%, O 33%", "motion": "bends C₂H₂O₂Cl₂ groups"}, {"frequency_cm-1": 365, "symmetry": "Ag", "relative_intensity": null, "raman_active": true, "kinetic_energy": "O 50%, C 26%, Cl 18%", "motion": "bends C₂HO₂Cl₂ groups"}, {"frequency_cm-1": 383, "symmetry": "Au", "relative_intensity": 6, "raman_active": false, "kinetic_energy": "O 46%, C 28%, Cl 21%", "motion": "bends C₂HO₂Cl₂ groups"}, {"frequency_cm-1": 423, "symmetry": "Au", "relative_intensity": 0, "raman_active": false, "kinetic_energy": "O 54%, Cl 33%", "motion": "bends C₂HO₂Cl₂ groups"}, {"frequency_cm-1": 423, "symmetry": "Ag", "relative_intensity": null, "raman_active": true, "kinetic_energy": "O 56%, Cl 32%", "motion": "bends C₂HO₂Cl₂ groups"}, {"frequency_cm-1": 431, "symmetry": "Ag", "relative_intensity": null, "raman_active": true, "kinetic_energy": "O 50%, Cl 38%", "motion": "bends C₂H₂O₂Cl₂ groups"}, {"frequency_cm-1": 431, "symmetry": "Au", "relative_intensity": 1, "raman_active": false, "kinetic_energy": "O 54%, Cl 33%", "motion": "bends C₂H₂O₂Cl₂ groups"}, {"frequency_cm-1": 602, "symmetry": "Ag", "relative_intensity": null, "raman_active": true, "kinetic_energy": "C 56%, O 26%", "motion": "bends C₂HO₂Cl₂ groups"}, {"frequency_cm-1": 604, "symmetry": "Au", "relative_intensity": 3, "raman_active": false, "kinetic_energy": "C 57%, O 24%"}, {"frequency_cm-1": 631, "symmetry": "Ag", "relative_intensity": null, "raman_active": true, "kinetic_energy": "C 66%, Cl 19%", "motion": "stretches C–Cl antisymmetrically"}, {"frequency_cm-1": 632, "symmetry": "Au", "relative_intensity": 3, "raman_active": false, "kinetic_energy": "C 68%, Cl 20%", "motion": "stretches C–Cl"}, {"frequency_cm-1": 695, "symmetry": "Au", "relative_intensity": 0, "raman_active": false, "kinetic_energy": "O 48%, C 40%", "motion": "bends C₂H₂O₂Cl₂ groups"}, {"frequency_cm-1": 696, "symmetry": "Ag", "relative_intensity": null, "raman_active": true, "kinetic_energy": "C 44%, O 43%", "motion": "bends C₂H₂O₂Cl₂ groups"}, {"frequency_cm-1": 716, "symmetry": "Ag", "relative_intensity": null, "raman_active": true, "kinetic_energy": "C 49%, O 38%", "motion": "bends C₂HO₂Cl₂ groups"}, {"frequency_cm-1": 718, "symmetry": "Au", "relative_intensity": 8, "raman_active": false, "kinetic_energy": "C 48%, O 40%", "motion": "bends C₂HO₂Cl₂ groups"}, {"frequency_cm-1": 752, "symmetry": "Ag", "relative_intensity": null, "raman_active": true, "kinetic_energy": "C 77%", "motion": "stretches C–Cl antisymmetrically"}, {"frequency_cm-1": 752, "symmetry": "Au", "relative_intensity": 7, "raman_active": false, "kinetic_energy": "C 76%", "motion": "stretches C–Cl antisymmetrically"}, {"frequency_cm-1": 777, "symmetry": "Au", "relative_intensity": 2, "raman_active": false, "kinetic_energy": "C 73%", "motion": "stretches C–Cl"}, {"frequency_cm-1": 779, "symmetry": "Ag", "relative_intensity": null, "raman_active": true, "kinetic_energy": "C 72%", "motion": "stretches C–Cl"}, {"frequency_cm-1": 802, "symmetry": "Au", "relative_intensity": 1, "raman_active": false, "kinetic_energy": "C 83%", "motion": "bends C₂H₂O₂Cl₂ groups"}, {"frequency_cm-1": 802, "symmetry": "Ag", "relative_intensity": null, "raman_active": true, "kinetic_energy": "C 84%", "motion": "bends C₂H₂O₂Cl₂ groups"}, {"frequency_cm-1": 820, "symmetry": "Ag", "relative_intensity": null, "raman_active": true, "kinetic_energy": "C 81%", "motion": "bends C₂HO₂Cl₂ groups"}, {"frequency_cm-1": 821, "symmetry": "Au", "relative_intensity": 0, "raman_active": false, "kinetic_energy": "C 81%", "motion": "bends C₂HO₂Cl₂ groups"}, {"frequency_cm-1": 923, "symmetry": "Au", "relative_intensity": 0, "raman_active": false, "kinetic_energy": "C 53%, O 37%", "motion": "stretches C–C"}, {"frequency_cm-1": 924, "symmetry": "Ag", "relative_intensity": null, "raman_active": true, "kinetic_energy": "C 53%, O 37%", "motion": "stretches C–C"}, {"frequency_cm-1": 936, "symmetry": "Ag", "relative_intensity": null, "raman_active": true, "kinetic_energy": "C 48%, O 37%", "motion": "stretches C–C"}, {"frequency_cm-1": 937, "symmetry": "Au", "relative_intensity": 0, "raman_active": false, "kinetic_energy": "C 49%, O 37%", "motion": "stretches C–C"}, {"frequency_cm-1": 1199, "symmetry": "Ag", "relative_intensity": null, "raman_active": true, "kinetic_energy": "H 89%", "motion": "bends C₂H₂O₂Cl₂ groups"}, {"frequency_cm-1": 1201, "symmetry": "Au", "relative_intensity": 0, "raman_active": false, "kinetic_energy": "H 90%", "motion": "bends C₂HO₂Cl₂ groups"}, {"frequency_cm-1": 1201, "symmetry": "Ag", "relative_intensity": null, "raman_active": true, "kinetic_energy": "H 90%", "motion": "bends C₂HO₂Cl₂ groups"}, {"frequency_cm-1": 1203, "symmetry": "Au", "relative_intensity": 0, "raman_active": false, "kinetic_energy": "H 89%", "motion": "bends C₂H₂O₂Cl₂ groups"}, {"frequency_cm-1": 1240, "symmetry": "Ag", "relative_intensity": null, "raman_active": true, "kinetic_energy": "H 84%", "motion": "bends C₂HO₂Cl₂ groups"}, {"frequency_cm-1": 1241, "symmetry": "Au", "relative_intensity": 0, "raman_active": false, "kinetic_energy": "H 85%", "motion": "bends C₂HO₂Cl₂ groups"}, {"frequency_cm-1": 1255, "symmetry": "Au", "relative_intensity": 1, "raman_active": false, "kinetic_energy": "H 84%", "motion": "bends C₂H₂O₂Cl₂ groups"}, {"frequency_cm-1": 1256, "symmetry": "Ag", "relative_intensity": null, "raman_active": true, "kinetic_energy": "H 84%", "motion": "bends C₂H₂O₂Cl₂ groups"}, {"frequency_cm-1": 1295, "symmetry": "Ag", "relative_intensity": null, "raman_active": true, "kinetic_energy": "H 77%, O 17%", "motion": "bends C₂H₂O₂Cl₂ groups"}, {"frequency_cm-1": 1302, "symmetry": "Au", "relative_intensity": 3, "raman_active": false, "kinetic_energy": "H 89%", "motion": "bends C₂H₂O₂Cl₂ groups"}, {"frequency_cm-1": 1317, "symmetry": "Ag", "relative_intensity": null, "raman_active": true, "kinetic_energy": "C 49%, O 28%, H 24%", "motion": "stretches C–O"}, {"frequency_cm-1": 1330, "symmetry": "Au", "relative_intensity": 39, "raman_active": false, "kinetic_energy": "C 50%, O 35%", "motion": "stretches C–O"}, {"frequency_cm-1": 1373, "symmetry": "Au", "relative_intensity": 8, "raman_active": false, "kinetic_energy": "C 54%, O 36%", "motion": "stretches C–O"}, {"frequency_cm-1": 1385, "symmetry": "Ag", "relative_intensity": null, "raman_active": true, "kinetic_energy": "C 52%, O 34%", "motion": "stretches C–O"}, {"frequency_cm-1": 1508, "symmetry": "Au", "relative_intensity": 0, "raman_active": false, "kinetic_energy": "H 70%, C 23%", "motion": "bends C₂H₂O₂Cl₂ groups"}, {"frequency_cm-1": 1510, "symmetry": "Ag", "relative_intensity": null, "raman_active": true, "kinetic_energy": "H 69%, C 22%", "motion": "bends C₂H₂O₂Cl₂ groups"}, {"frequency_cm-1": 1551, "symmetry": "Ag", "relative_intensity": null, "raman_active": true, "kinetic_energy": "C 52%, O 29%, H 19%", "motion": "stretches C–O"}, {"frequency_cm-1": 1575, "symmetry": "Au", "relative_intensity": 25, "raman_active": false, "kinetic_energy": "C 55%, O 29%, H 16%", "motion": "stretches C–O antisymmetrically"}, {"frequency_cm-1": 1685, "symmetry": "Au", "relative_intensity": 22, "raman_active": false, "kinetic_energy": "C 65%, O 31%", "motion": "stretches C–O"}, {"frequency_cm-1": 1705, "symmetry": "Ag", "relative_intensity": null, "raman_active": true, "kinetic_energy": "C 64%, O 30%", "motion": "stretches C–O"}, {"frequency_cm-1": 1969, "symmetry": "Ag", "relative_intensity": null, "raman_active": true, "kinetic_energy": "H 66%, C 20%", "motion": "stretches O–H"}, {"frequency_cm-1": 2001, "symmetry": "Au", "relative_intensity": 100, "raman_active": false, "kinetic_energy": "H 73%, C 15%", "motion": "stretches O–H"}, {"frequency_cm-1": 3130, "symmetry": "Au", "relative_intensity": 0, "raman_active": false, "kinetic_energy": "H 92%", "motion": "stretches C–H"}, {"frequency_cm-1": 3130, "symmetry": "Ag", "relative_intensity": null, "raman_active": true, "kinetic_energy": "H 92%", "motion": "stretches C–H"}, {"frequency_cm-1": 3134, "symmetry": "Au", "relative_intensity": 0, "raman_active": false, "kinetic_energy": "H 92%", "motion": "stretches C–H"}, {"frequency_cm-1": 3134, "symmetry": "Ag", "relative_intensity": null, "raman_active": true, "kinetic_energy": "H 92%", "motion": "stretches C–H"}]}, "ground_state": {"method": "r²SCAN+rVV10", "program": "dft", "energy_above_hull_meV_per_atom": 183, "magnetic_order": "none"}, "notes_on_the_results": {"notes": ["The Born charges, as means over directions and each element's atoms, are 1.28 for Rb, 0.38 for H, 1.16 for C, −1.33 for O and −0.44 for Cl. A line's dipole needn't follow from the mean Born charges, since their principal values run from −0.01 to 2.45 for H, from −0.10 to 2.60 for C, from −2.51 to −0.44 for O and from −1.07 to −0.08 for Cl.", "A proton lies in a short hydrogen bond, which harmonic vibrations describe poorly.", "The remaining notes are on the crystal's structure and ground state.", "The crystal's relaxation moved far from the starting structure.", "Its volume ends 8% smaller than in the measured structure from which it began. The calculation leaves out thermal and zero-point expansion."]}, "run_times": {"this_property": ["r²SCAN+rVV10 finite-difference Γ-point phonons with their ground state (32 atoms, 24 k-points): 5.8 min on 16 vCPUs (AMD EPYC).", "r²SCAN DFPT permittivity and Born charges with their ground state (32 atoms, 24 k-points, further k-points of its own for the field's response): 17 s on 16 vCPUs (AMD EPYC).", "Together these used 98 vCPU-minutes."]}}